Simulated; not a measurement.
{"formula": "Cs5AlH8", "space_group": "I-4", "property": "band gap", "method": {"name": "HSE06, without phonons or spin–orbit coupling, but for the values that name the coupling", "program": "dft", "known_error": "In our tests on 150 semiconductors to which it gave 1 to 4 eV, HSE06 missed the measured gap by 0.3 eV on average, and was up to about 1 eV too narrow in ionic ones."}, "notes": ["HSE06's band edges were sought on its k-mesh, at points where the ground state's bands lie at or near their edges, and where its own levels pointed to a narrower gap. So a place that symmetry doesn't fix is usually taken from those bands, and is only rough.", "Coordinates of k are in the reciprocal axes of the conventional cell."], "structure": {"cell": {"a": 8.702, "c": 10.471}, "sites": [["Cs", "2a", 0, 0, 0], ["Cs", "8g", 0.1252, 0.2852, 0.5979], ["Al", "2c", 0, 0.5, 0.25], ["H", "8g", 0.016, 0.6537, 0.3381], ["H", "8g", 0.1177, 0.2867, 0.8871]], "relaxed_in": "r²SCAN+rVV10", "starting_structure": "a calculated one from the Alexandria database"}, "values": {"band_gap_eV": 3.49, "gap_type": "indirect", "valence_top_at": "near k = (0.08, 0.32, 0)", "conduction_bottom_at": "zone-boundary point k = (0.5, 0.5, 0)", "least_direct_gap_eV": 3.53, "least_direct_gap_at": "zone-boundary point k = (0.5, 0.5, 0)", "band_gap_with_spin_orbit_eV": 3.47}, "ground_state": {"method": "r²SCAN+rVV10", "program": "dft", "energy_above_hull_meV_per_atom": 107, "band_gap_eV": 2.8, "magnetic_order": "none"}, "notes_on_the_results": {"notes": ["The gap with spin–orbit coupling is HSE06's, less the 0.02 eV that the coupling takes from the gap in r²SCAN on this structure."]}, "run_times": {"this_property": ["HSE06 single point with band energies (14 atoms, 3×3×3 k-mesh, bands at 5 k-points): 7 s on 16 vCPUs (AMD EPYC).", "r²SCAN single point, 2 runs (14 atoms): 8 s (3×3×3 k-mesh) and 14 s (108 k-points) on 4 vCPUs (Intel Xeon).", "r²SCAN single point with band energies (14 atoms, 3×3×3 k-mesh, bands at 46 k-points): 8 s on 16 vCPUs (Intel Xeon).", "r²SCAN single point with band energies, 2 runs (14 atoms, 3×3×3 k-mesh): 17 s (bands at 15 k-points) and 23 s (bands at 30 k-points) on 4 vCPUs (Intel Xeon).", "r²SCAN+SOC single point with band energies (14 atoms, 3×3×3 k-mesh, with a search for the band edges over many further k-points): 36 s on 16 vCPUs (Intel Xeon).", "Together these used 18 vCPU-minutes.", "Of these, the runs added for a study of the band edges with spin–orbit coupling (methods run: r²SCAN, r²SCAN+SOC) used 16 vCPU-minutes.", "A calculation may also rest on runs that weren't added for it."]}}